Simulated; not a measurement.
{"formula": "IrP2O7", "space_group": "P-1", "property": "infrared spectrum", "method": {"name": "r²SCAN, from the harmonic vibrations at Γ and the Born charges, with those charges from Berry phases, and with the electronic permittivity in HSE06", "program": "dft", "known_error": "In our tests of r²SCAN on 200 measured infrared and Raman lines of 41 crystals, half of the frequencies were within 1.6% and nine in ten within 7%, soft ones worst, but no intensity was compared with a measurement; none of those tests was on a magnet."}, "notes": ["In our tests HSE06's electronic permittivity was 5% below the measured one in MnO, and 7 to 25% below PBEsol+U's in four oxides.", "By symmetry, the optical modes are 27Ag, seen in Raman spectra alone; and 30Au, seen in infrared spectra alone.", "Only a few kinds of bond are examined in naming a mode's motion, so it may also stretch others.", "The lines are at their harmonic, transverse frequencies. Stability away from Γ wasn't calculated. Intensities are areas, averaged over directions and for a mole of the formula as it's written. A relative one has the largest as 100, and is null where symmetry forbids the line. Only the main shares of the kinetic energy are given.", "The values leave out spin–orbit coupling.", "The remaining notes are on the crystal's structure and ground state.", "The magnetic orders were compared without spin–orbit coupling, which is strong on Ir, and can change which is lowest.", "r²SCAN can choose the wrong magnetic order, or give one to a crystal that really has none."], "caution": "The crystal's structure or ground state is in some doubt; see the notes after the results.", "values": {"infrared_active_lines": 30, "strongest_line_cm-1": 983, "its_intensity_km_per_mol": 2271, "total_intensity_km_per_mol": 11732, "highest_polar_longitudinal_frequency_cm-1": 1233, "lines": [{"frequency_cm-1": 86, "symmetry": "Ag", "relative_intensity": null, "raman_active": true, "kinetic_energy": "O 80%, P 20%"}, {"frequency_cm-1": 94, "symmetry": "Ag", "relative_intensity": null, "raman_active": true, "kinetic_energy": "O 91%", "motion": "bends P₂O₇ groups"}, {"frequency_cm-1": 114, "symmetry": "Ag", "relative_intensity": null, "raman_active": true, "kinetic_energy": "O 83%, P 17%"}, {"frequency_cm-1": 118, "symmetry": "Au", "relative_intensity": 0, "raman_active": false, "kinetic_energy": "Ir 67%, O 27%"}, {"frequency_cm-1": 152, "symmetry": "Au", "relative_intensity": 0, "raman_active": false, "kinetic_energy": "Ir 64%, O 28%"}, {"frequency_cm-1": 171, "symmetry": "Ag", "relative_intensity": null, "raman_active": true, "kinetic_energy": "O 68%, P 32%", "motion": "shifts P₂O₇ groups"}, {"frequency_cm-1": 172, "symmetry": "Au", "relative_intensity": 0, "raman_active": false, "kinetic_energy": "Ir 73%, O 22%"}, {"frequency_cm-1": 183, "symmetry": "Ag", "relative_intensity": null, "raman_active": true, "kinetic_energy": "O 87%"}, {"frequency_cm-1": 198, "symmetry": "Au", "relative_intensity": 2, "raman_active": false, "kinetic_energy": "O 77%, Ir 18%", "motion": "bends P₂O₇ groups"}, {"frequency_cm-1": 201, "symmetry": "Ag", "relative_intensity": null, "raman_active": true, "kinetic_energy": "O 85%, P 15%"}, {"frequency_cm-1": 217, "symmetry": "Au", "relative_intensity": 0, "raman_active": false, "kinetic_energy": "O 57%, Ir 26%, P 17%"}, {"frequency_cm-1": 226, "symmetry": "Au", "relative_intensity": 2, "raman_active": false, "kinetic_energy": "O 66%, Ir 23%"}, {"frequency_cm-1": 241, "symmetry": "Au", "relative_intensity": 3, "raman_active": false, "kinetic_energy": "O 80%, Ir 15%"}, {"frequency_cm-1": 256, "symmetry": "Ag", "relative_intensity": null, "raman_active": true, "kinetic_energy": "O 85%, P 15%"}, {"frequency_cm-1": 257, "symmetry": "Au", "relative_intensity": 3, "raman_active": false, "kinetic_energy": "O 65%, Ir 25%", "motion": "turns P₂O₇ groups"}, {"frequency_cm-1": 272, "symmetry": "Au", "relative_intensity": 2, "raman_active": false, "kinetic_energy": "O 67%, Ir 24%", "motion": "bends P₂O₇ groups"}, {"frequency_cm-1": 289, "symmetry": "Au", "relative_intensity": 3, "raman_active": false, "kinetic_energy": "O 74%"}, {"frequency_cm-1": 308, "symmetry": "Ag", "relative_intensity": null, "raman_active": true, "kinetic_energy": "O 86%"}, {"frequency_cm-1": 333, "symmetry": "Ag", "relative_intensity": null, "raman_active": true, "kinetic_energy": "O 82%, P 18%", "motion": "bends P₂O₇ groups"}, {"frequency_cm-1": 343, "symmetry": "Au", "relative_intensity": 9, "raman_active": false, "kinetic_energy": "O 67%, Ir 17%, P 16%"}, {"frequency_cm-1": 373, "symmetry": "Au", "relative_intensity": 2, "raman_active": false, "kinetic_energy": "O 81%", "motion": "bends P₂O₇ groups"}, {"frequency_cm-1": 388, "symmetry": "Ag", "relative_intensity": null, "raman_active": true, "kinetic_energy": "O 88%", "motion": "bends P₂O₇ groups"}, {"frequency_cm-1": 397, "symmetry": "Au", "relative_intensity": 2, "raman_active": false, "kinetic_energy": "O 80%", "motion": "bends P₂O₇ groups"}, {"frequency_cm-1": 406, "symmetry": "Ag", "relative_intensity": null, "raman_active": true, "kinetic_energy": "O 92%", "motion": "bends P₂O₇ groups"}, {"frequency_cm-1": 439, "symmetry": "Ag", "relative_intensity": null, "raman_active": true, "kinetic_energy": "O 94%", "motion": "bends P₂O₇ groups"}, {"frequency_cm-1": 441, "symmetry": "Au", "relative_intensity": 9, "raman_active": false, "kinetic_energy": "O 77%, P 17%", "motion": "bends P₂O₇ groups"}, {"frequency_cm-1": 465, "symmetry": "Au", "relative_intensity": 9, "raman_active": false, "kinetic_energy": "O 82%", "motion": "bends P₂O₇ groups"}, {"frequency_cm-1": 470, "symmetry": "Ag", "relative_intensity": null, "raman_active": true, "kinetic_energy": "O 97%", "motion": "bends P₂O₇ groups"}, {"frequency_cm-1": 482, "symmetry": "Ag", "relative_intensity": null, "raman_active": true, "kinetic_energy": "O 59%, P 41%", "motion": "bends P₂O₇ groups"}, {"frequency_cm-1": 489, "symmetry": "Au", "relative_intensity": 14, "raman_active": false, "kinetic_energy": "O 84%", "motion": "bends P₂O₇ groups"}, {"frequency_cm-1": 499, "symmetry": "Ag", "relative_intensity": null, "raman_active": true, "kinetic_energy": "O 66%, P 34%", "motion": "bends P₂O₇ groups"}, {"frequency_cm-1": 500, "symmetry": "Au", "relative_intensity": 2, "raman_active": false, "kinetic_energy": "O 72%, P 20%", "motion": "bends P₂O₇ groups"}, {"frequency_cm-1": 520, "symmetry": "Au", "relative_intensity": 2, "raman_active": false, "kinetic_energy": "O 66%, P 27%", "motion": "bends P₂O₇ groups"}, {"frequency_cm-1": 525, "symmetry": "Ag", "relative_intensity": null, "raman_active": true, "kinetic_energy": "O 68%, P 32%", "motion": "bends P₂O₇ groups"}, {"frequency_cm-1": 548, "symmetry": "Au", "relative_intensity": 8, "raman_active": false, "kinetic_energy": "O 69%, P 23%", "motion": "bends P₂O₇ groups"}, {"frequency_cm-1": 593, "symmetry": "Ag", "relative_intensity": null, "raman_active": true, "kinetic_energy": "O 86%", "motion": "bends P₂O₇ groups"}, {"frequency_cm-1": 599, "symmetry": "Au", "relative_intensity": 4, "raman_active": false, "kinetic_energy": "O 82%, P 16%", "motion": "bends P₂O₇ groups"}, {"frequency_cm-1": 606, "symmetry": "Ag", "relative_intensity": null, "raman_active": true, "kinetic_energy": "O 70%, P 30%", "motion": "bends P₂O₇ groups"}, {"frequency_cm-1": 616, "symmetry": "Ag", "relative_intensity": null, "raman_active": true, "kinetic_energy": "O 60%, P 40%", "motion": "bends P₂O₇ groups"}, {"frequency_cm-1": 627, "symmetry": "Au", "relative_intensity": 3, "raman_active": false, "kinetic_energy": "O 69%, P 25%", "motion": "bends P₂O₇ groups"}, {"frequency_cm-1": 651, "symmetry": "Au", "relative_intensity": 14, "raman_active": false, "kinetic_energy": "O 64%, P 30%", "motion": "bends P₂O₇ groups"}, {"frequency_cm-1": 758, "symmetry": "Au", "relative_intensity": 6, "raman_active": false, "kinetic_energy": "P 51%, O 47%", "motion": "stretches P–O symmetrically"}, {"frequency_cm-1": 776, "symmetry": "Ag", "relative_intensity": null, "raman_active": true, "kinetic_energy": "O 52%, P 48%", "motion": "stretches P–O symmetrically"}, {"frequency_cm-1": 908, "symmetry": "Au", "relative_intensity": 79, "raman_active": false, "kinetic_energy": "O 79%, P 21%", "motion": "stretches P–O"}, {"frequency_cm-1": 953, "symmetry": "Ag", "relative_intensity": null, "raman_active": true, "kinetic_energy": "O 79%, P 21%", "motion": "stretches P–O antisymmetrically"}, {"frequency_cm-1": 972, "symmetry": "Ag", "relative_intensity": null, "raman_active": true, "kinetic_energy": "O 69%, P 31%", "motion": "stretches P–O antisymmetrically"}, {"frequency_cm-1": 983, "symmetry": "Au", "relative_intensity": 100, "raman_active": false, "kinetic_energy": "O 67%, P 32%", "motion": "stretches P–O antisymmetrically"}, {"frequency_cm-1": 1003, "symmetry": "Au", "relative_intensity": 61, "raman_active": false, "kinetic_energy": "O 63%, P 37%", "motion": "stretches P–O antisymmetrically"}, {"frequency_cm-1": 1032, "symmetry": "Au", "relative_intensity": 52, "raman_active": false, "kinetic_energy": "O 73%, P 27%", "motion": "stretches P–O"}, {"frequency_cm-1": 1035, "symmetry": "Au", "relative_intensity": 7, "raman_active": false, "kinetic_energy": "O 93%", "motion": "stretches P–O"}, {"frequency_cm-1": 1035, "symmetry": "Ag", "relative_intensity": null, "raman_active": true, "kinetic_energy": "O 68%, P 32%", "motion": "stretches P–O antisymmetrically"}, {"frequency_cm-1": 1044, "symmetry": "Ag", "relative_intensity": null, "raman_active": true, "kinetic_energy": "O 94%", "motion": "stretches P–O"}, {"frequency_cm-1": 1053, "symmetry": "Au", "relative_intensity": 64, "raman_active": false, "kinetic_energy": "O 63%, P 37%", "motion": "stretches P–O antisymmetrically"}, {"frequency_cm-1": 1084, "symmetry": "Ag", "relative_intensity": null, "raman_active": true, "kinetic_energy": "O 79%, P 21%", "motion": "stretches P–O"}, {"frequency_cm-1": 1113, "symmetry": "Ag", "relative_intensity": null, "raman_active": true, "kinetic_energy": "O 65%, P 35%", "motion": "stretches P–O antisymmetrically"}, {"frequency_cm-1": 1131, "symmetry": "Au", "relative_intensity": 52, "raman_active": false, "kinetic_energy": "O 69%, P 31%", "motion": "stretches P–O"}, {"frequency_cm-1": 1192, "symmetry": "Ag", "relative_intensity": null, "raman_active": true, "kinetic_energy": "O 66%, P 34%", "motion": "stretches P–O antisymmetrically"}]}, "structure": {"cell": {"a": 4.772, "b": 6.853, "c": 8.067, "alpha": 91.36, "beta": 92.03, "gamma": 106.79}, "sites": [["Ir", "1a", 0, 0, 0], ["Ir", "1h", 0.5, 0.5, 0.5], ["P", "2i", 0.0327, 0.6398, 0.2632], ["P", "2i", 0.3871, 0.7545, 0.8085], ["O", "2i", 0.1389, 0.827, 0.1631], ["O", "2i", 0.1263, 0.327, 0.5817], ["O", "2i", 0.1866, 0.5327, 0.8535], ["O", "2i", 0.2086, 0.9063, 0.822], ["O", "2i", 0.2956, 0.561, 0.3021], ["O", "2i", 0.3621, 0.2166, 0.0613], ["O", "2i", 0.4686, 0.7489, 0.6286]], "relaxed_in": "r²SCAN", "starting_structure": "a guess, made by putting other elements into another crystal's structure, and relaxing or resizing it with learned potentials"}, "ground_state": {"method": "r²SCAN", "program": "dft", "energy_above_hull_meV_per_atom": 0, "magnetic_order": "antiferromagnetic"}, "notes_on_the_results": {"notes": ["The Born charges, as means over directions and each element's atoms, are 4.39 for Ir, 4.56 for P and −1.93 for O. A line's dipole needn't follow from the mean Born charges, since their principal values run from 2.52 to 5.57 for Ir, from 2.57 to 5.68 for P and from −4.26 to −0.58 for O.", "The remaining notes are on the crystal's structure and ground state.", "Without a U, the gap in r²SCAN of a compound with moments on an open d shell can be several times too narrow."]}, "run_times": {"this_property": ["r²SCAN finite-difference Γ-point phonons with their ground state (40 atoms, 90 k-points, spin-polarised): 46 min on 16 vCPUs (AMD EPYC).", "r²SCAN single point with Berry-phase polarisation, 61 runs (40 atoms, 120 k-points, spin-polarised): 29 s to 2.4 min each on 16 vCPUs (AMD EPYC), summing to 1.9 h.", "HSE06 single point (40 atoms, 3×3×3 k-mesh, spin-polarised): 1.7 min on 16 vCPUs (AMD EPYC).", "HSE06 DFPT permittivity and Born charges with their ground state (40 atoms, 3×3×3 k-mesh, further k-points of its own for the field's response, spin-polarised): 14 min on 32 vCPUs (AMD EPYC).", "Together these used 50 vCPU-hours."]}}